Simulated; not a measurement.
{"formula": "BiOCl", "space_group": "P4/nmm", "property": "band gap", "method": {"name": "HSE06, without phonons or spin–orbit coupling, but for the values that name the coupling", "program": "dft", "known_error": "In our tests on 56 compounds of Tl, Pb or Bi, HSE06 without spin–orbit coupling missed the measured gap by 0.5 eV on average, and was usually too wide."}, "notes": ["HSE06's band edges were sought on its k-mesh, at points where the ground state's bands lie at or near their edges, and where its own levels pointed to a narrower gap. So a place that symmetry doesn't fix is usually taken from those bands, and is only rough.", "The change that spin–orbit coupling makes to the gap is from HSE06 made self-consistent with it.", "In our tests on 16 gaps under 4 eV, HSE06 with the coupling was 0.2 eV narrower than measured on average, and it can be 1 eV narrower in an ionic crystal.", "Coordinates of k are in the reciprocal axes of the conventional cell."], "values": {"band_gap_eV": 3.58, "gap_type": "indirect", "valence_top_at": "near k = (0.41, 0, 0.48)", "conduction_bottom_at": "Z", "least_direct_gap_eV": 4.12, "least_direct_gap_at": "Z", "band_gap_with_spin_orbit_eV": 3.23, "least_direct_gap_with_spin_orbit_eV": 3.74}, "measured": ["The measured band gap is 3.46 eV, at an unstated temperature, taken here to be of the form with space group P4/nmm (quoted by Shi et al., Physical Review B, 2016).", "The measured optical gap is 3.36 eV, at an unstated temperature, by diffuse reflectance, on a powder of 21 nm crystallites, taken here to be of the form with space group P4/nmm (Bárdos et al., Materials, 2021).", "Another published value of the optical gap is 3.54 eV, from a Tauc plot for an indirect gap, at an unstated temperature, by diffuse reflectance, on a powder of nanoparticles, taken here to be of the form with space group P4/nmm (Sabuj et al., 2026).", "A measured gap includes the effects of vibrations and of spin–orbit coupling, which usually narrow it, and an optical one is lower again by the exciton's binding. Where the gap is indirect, a value that isn't said to be direct or indirect may be the lowest direct gap.", "A measured optical gap includes the effect of vibrations, which usually narrow it, by as much as 1 eV in the widest gaps. The exciton's binding lowers it too, and only some calculations include that. It can lie above a calculated one where the gap is indirect or forbidden, or where it is read from a Tauc plot, which depends on the kind of transition that is assumed.", "Measured: band gap 3.46 eV (matlockite (PbFCl type), single crystal, indirect).", "Measured: band gap 3.2 eV (approximate value).", "Measured: band gap 3.2 eV (tetragonal).", "Measured: smallest direct gap 3.5 eV (298 K, optical absorption)."], "structure": {"origin_choice": 2, "cell": {"a": 3.887, "c": 7.377}, "sites": [["Bi", "2c", 0.25, 0.25, 0.17], ["O", "2a", 0.75, 0.25, 0], ["Cl", "2c", 0.25, 0.25, 0.6492]], "relaxed_in": "r²SCAN+rVV10", "starting_structure": "a measured one from the Crystallography Open Database"}, "ground_state": {"method": "r²SCAN+rVV10", "program": "dft", "energy_above_hull_meV_per_atom": 0, "band_gap_eV": 2.98, "band_gap_with_spin_orbit_eV": 2.65, "magnetic_order": "none"}, "run_times": {"this_property": ["HSE06 single point with band energies, 2 runs (6 atoms): 5 s (72 k-points, bands at 4 k-points) and 11 s (75 k-points, bands at 2 k-points) on 16 vCPUs (AMD EPYC).", "HSE06+SOC single point with band energies (6 atoms, 75 k-points, bands at 2 k-points): 24 s on 16 vCPUs (AMD EPYC).", "Together these used 11 vCPU-minutes."]}}